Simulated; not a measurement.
{"formula": "Sc4CSb2", "space_group": "I4/mmm", "property": "Mössbauer parameters", "of": {"nucleus": "121Sb"}, "method": {"name": "r²SCAN", "program": "dft", "known_error": "In our tests its isomer shifts missed 16 measured ones by 0.5 mm/s on average, and its quadrupole couplings missed 83 measured ones of various elements, three of them Sb's, by 10% in the median."}, "notes": ["The parameters are for atoms at rest. Velocities are for the γ ray of 37.13 keV. The coupling is eQVzz, for the ground level's tabulated quadrupole moment Q of −543 mb (Stone, IAEA, INDC(NDS)-0833, 2021).", "The hyperfine field rests on the calculated magnetic order, leaves out its orbital and dipolar parts, and isn't given as a value. At Sb in Pd₂MnSb it was 15% too large (Phys. Rev. C 13, OSTI 7362589).", "The isomer shift is against InSb, from the density at the nucleus by a straight line that is fitted to the measured shifts of 16 sites. In our tests that line put InSb itself at +0.47 mm/s, and not at zero. How well it ranks similar crystals hasn't been tested.", "Spin–orbit coupling is left out, which can move the gradients at and beside Sb. In our tests it moved some heavy elements' by next to nothing, and Bi's in Bi₂Se₃ by over half.", "The gradients are those of the magnetic state, whose order, uneven filling of the orbitals or slight distortion can give a site a gradient or an asymmetry that the structure's symmetry forbids."], "caution": "The crystal's structure or ground state is in some doubt; see the notes after the results.", "values": {"sites": {"Sb": {"isomer_shift_mm_per_s": 1.78, "quadrupole_coupling_mm_per_s": 2.38, "Vzz_1e21_V_per_m2": -5.42, "asymmetry": 0, "Vzz_axis": "along c (towards a neighbouring Sc)", "contact_hyperfine_field_T": null}}}, "structure": {"cell": {"a": 4.441, "c": 14.855}, "sites": [["Sc", "4c", 0, 0.5, 0], ["Sc", "4e", 0, 0, 0.1542], ["C", "2a", 0, 0, 0], ["Sb", "4e", 0, 0, 0.3555]], "relaxed_in": "r²SCAN", "starting_structure": "a calculated one from the Open Quantum Materials Database"}, "ground_state": {"method": "r²SCAN", "program": "dft", "energy_above_hull_meV_per_atom": 0, "magnetic_order": "ferromagnetic", "kind_of_order_is_decided_in_this_method": false}, "notes_on_the_results": {"notes": ["At Sb the calculation gives a contact hyperfine field of −8.1 T, counted as positive along the crystal's net spin moment.", "By Löwdin's projections, Sb's valence shell holds 1.59 s and 4.12 p electrons, of which the p orbital along the axis of Vzz holds 1.40 electrons, and the two across it 1.36 each on average. These counts move charge from anions to cations, so they compare only between sites with like neighbours, and to about 0.03 electron. In our tests an imbalance of under 0.2 electron followed the gradient poorly. In a few test crystals an s electron was worth about −19 mm/s of shift, and a p electron +1.", "The remaining notes are on the crystal's structure and ground state.", "The magnetic order is undecided, since the lowest states are too close to rank with confidence. DFT often gives a metal weak moments that the real one lacks, so this one's may not be real."]}, "run_times": {"this_property": ["r²SCAN single point with electric field gradients, 2 runs (7 atoms, spin-polarised): 19 s (1,200 k-points) and 84 s (2,700 k-points) on 16 vCPUs (AMD EPYC).", "r²SCAN single point (7 atoms, 800 k-points, spin-polarised): 57 s on 4 vCPUs (AMD EPYC).", "Together these used 31 vCPU-minutes."]}}